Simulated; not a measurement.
{"formula": "SrTiO3", "space_group": "Pm-3m", "property": "a dopant's or impurity's charge states, levels and formation energy", "of": {"defect": "Ir on Ti's site"}, "series": ["Guests on Ti's site in SrTiO3 (Pm-3m)", "Ir on Ti's site in different crystals"], "results": {"r²SCAN": {"method": {"name": "r²SCAN supercell at one k-point, searched from several starting structures in PBEsol, corrected for its size, and set against HSE06's band edges", "program": "VASP 6.6.1 for the supercells and the alignment of the band edges, and our DFT code for the host's permittivities, gap in HSE06 and competing phases, with our own scripts for the search, the relaxations and the size correction", "known_error": "As it's run here, against 33 measured levels of 4d and 5d metals on a site (21 in Si or Ge), this method was 0.18 eV off on average, or 14% of the gap (35% at worst), and mostly too high, where guessing mid-gap is 26% off. Any that it didn't find in the gap (5) count as at its edge. That passed our mark. The tests of the method as it's run here weren't blind: the calculation, and our rules for which values count, were refined after results on those cases had been seen, though nothing was fitted to them. Formation energies were checked only for 8 interstitial 3d metals in Si, and were 0.43 eV (16%) from measured ones on average, and mostly too low.", "formation_energies": "They are VASP's, all lowered by 0.22 eV, which is our DFT code's difference from it on single points at a charge of +1, each with its own elements. That is because VASP's PAW files here are lighter. At a charge of +3 the shifted energy still lies about 0.17 eV above our DFT code's."}, "values": {"host_band_gap_in_HSE06_eV": 3.33, "stable_charges": [3, 2, 1, 0, -1], "further_charges_may_be_stable": true, "transition_levels": [{"charges": "+3/+2", "above_valence_band_eV": 0.59, "below_conduction_band_eV": 2.74}, {"charges": "+2/+1", "above_valence_band_eV": 1.63, "below_conduction_band_eV": 1.71}, {"charges": "+1/0", "above_valence_band_eV": 1.78, "below_conduction_band_eV": 1.55}, {"charges": "0/-1", "above_valence_band_eV": 1.89, "below_conduction_band_eV": 1.44}], "formation_energy_with_fermi_level_at_valence_band_top_eV": {"+3": -3.99, "+2": -3.4, "+1": -1.78, "0": 0.01, "-1": 1.9}, "formation_energy_with_fermi_level_in_mid_gap_eV": -0.11, "growth_for_these_energies": {"favours_the_defect": "most", "chemical_potentials_from_elements_at_0_K_eV": {"Ir": -0.79, "Ti": -8.76}, "in_equilibrium_with": ["solid Sr₂TiIrO₆ (structure by analogy)"]}, "unpaired_electrons": {"+3": 2, "+2": 3, "+1": 2, "0": 1, "-1": 0}}, "bader_charges": {"method": "Bader's partition of r²SCAN's density in our DFT code, on VASP's structures and spins, in units of e. They are usually much smaller than formal charges.", "by_the_cell's_charge": {"+3": {"guest": 2.41, "atom_that_it_replaces": 2.34, "nearest_neighbours": [{"element": "O", "count": 6, "mean_charge": -1.09, "in_the_perfect_crystal": -1.32}]}, "+2": {"guest": 2.3, "atom_that_it_replaces": 2.34, "nearest_neighbours": [{"element": "O", "count": 6, "mean_charge": -1.15, "in_the_perfect_crystal": -1.32}]}, "+1": {"guest": 2.08, "atom_that_it_replaces": 2.34, "nearest_neighbours": [{"element": "O", "count": 6, "mean_charge": -1.19, "in_the_perfect_crystal": -1.32}]}, "0": {"guest": 1.84, "atom_that_it_replaces": 2.34, "nearest_neighbours": [{"element": "O", "count": 6, "mean_charge": -1.23, "in_the_perfect_crystal": -1.32}]}, "−1": {"guest": 1.58, "atom_that_it_replaces": 2.34, "nearest_neighbours": [{"element": "O", "count": 6, "mean_charge": -1.24, "in_the_perfect_crystal": -1.32}]}}}, "second_code": {"method": "Our DFT code repeated the stable states in r²SCAN as single points on VASP's structures and spins, with its own PAW files and its own energies of the elements. It then searched each for a lower electronic state, with the spin free and the atoms held. The structures, the band edges, any change in a larger supercell and any hydrogen-like estimate are taken from the first calculation, so those aren't checked.", "levels_above_valence_band": {"(+3/+2)": {"VASP_eV": 0.59, "dft_eV": 0.68, "difference_as_percent_of_the_gap": 2.8}, "(+2/+1)": {"VASP_eV": 1.63, "dft_eV": 1.7, "difference_as_percent_of_the_gap": 2.3}, "(+1/0)": {"VASP_eV": 1.78, "dft_eV": 1.85, "difference_as_percent_of_the_gap": 2.0}, "(0/−1)": {"VASP_eV": 1.89, "dft_eV": 1.94, "difference_as_percent_of_the_gap": 1.4}}, "formation_energy_from_the_elements_in_mid_gap": {"VASP_eV": 8.08, "dft_eV": 7.86, "difference_as_percent": -2.7}, "search_by_charge": {"+3": "It found no state more than 0.05 eV lower.", "+2": "It found no state more than 0.05 eV lower.", "+1": "It found no state more than 0.05 eV lower.", "0": "It found no state more than 0.05 eV lower.", "−1": "It found no state more than 0.05 eV lower."}}, "g0w0": {"method": "Our DFT code ran G₀W₀ from r²SCAN, without spin–orbit coupling, on the host's own cell, with a k-mesh of 4×4×4, and on the defect's closed shells, with the supercell's 60 sites and one k-point. A closed shell's quasiparticle gives the level with the atoms held, and our own code corrects that for the cell's size, taking its charge as a point. VASP's energy of the relaxation that follows is added where an electron leaves, and subtracted where one arrives. A level that takes several electrons at once is the mean of its steps. These levels weren't converged in the cell's size or checked against measurements, and a d or f level can depend strongly on the functional from which G₀W₀ starts.", "host's_gap_eV": 3.41, "levels": {"(0/−1)": {"r²SCAN's_level_as_percent_of_HSE06's_gap": 57, "G₀W₀'s_level_above_its_valence_band_eV": 1.79, "as_percent_of_its_gap": 52, "steps": [{"from_charge": -1, "to_charge": 0, "G₀W₀'s_level_with_the_atoms_held_eV": 1.14, "r²SCAN's_relaxation_energy_eV": 0.65}]}}}}, "HSE06": {"method": {"name": "HSE06 supercell at one k-point, with the atoms relaxed from where r²SCAN left them after a search in PBEsol, and corrected for its size", "program": "Our DFT code, after the semilocal runs in VASP 6.6.1, with our own scripts for the search, the relaxations and the size correction", "known_error": "As it's run here, against 33 measured levels of 4d and 5d metals on a site (21 in Si or Ge), this method was 0.12 eV off on average, or 10% of the gap (32% at worst), and mostly too high, where guessing mid-gap is 26% off. Any that it didn't find in the gap (6) count as at its edge. That passed our mark. The tests of the method as it's run here weren't blind: the calculation, and our rules for which values count, were refined after results on those cases had been seen, though nothing was fitted to them."}, "values": {"host_band_gap_eV": 3.33, "stable_charges": [3, 2, 1, 0, -1], "transition_levels": [{"charges": "+3/+2", "above_valence_band_eV": 0.34, "below_conduction_band_eV": 2.99}, {"charges": "+2/+1", "above_valence_band_eV": 1.43, "below_conduction_band_eV": 1.9}, {"charges": "+1/0", "above_valence_band_eV": 1.69, "below_conduction_band_eV": 1.64}, {"charges": "0/-1", "above_valence_band_eV": 1.84, "below_conduction_band_eV": 1.49}], "capture_of_a_carrier": {"charge_before": 0, "captures": "hole", "zero_phonon_line_eV": 1.69, "relaxation_energy_eV": 0.85, "mean_phonon_energy_meV": 79, "huang_rhys_factor": 10.8, "classical_barrier_to_nonradiative_capture_eV": 0.21, "emission_peak_if_radiative_eV": 0.84, "emission_width_at_300_K_eV": 0.64}}}, "DD-RSH-CAM": {"method": {"name": "DD-RSH-CAM supercell at one k-point, with the atoms relaxed from where r²SCAN left them after a search in PBEsol, and corrected for its size", "program": "Our DFT code, after the semilocal runs in VASP 6.6.1, with our own scripts for the search, the relaxations and the size correction", "known_error": "As it's run here, against 31 measured levels of 4d and 5d metals on a site (21 in Si or Ge), this method was 0.17 eV off on average, or 13% of the gap (32% at worst), and mostly too high, where guessing mid-gap is 25% off. Any that it didn't find in the gap (6) count as at its edge. That passed our mark. It gave no value for 2 more. The tests of the method as it's run here weren't blind: the calculation, and our rules for which values count, were refined after results on those cases had been seen, though nothing was fitted to them."}, "values": {"host_band_gap_eV": 4.27, "stable_charges": [2, 1, 0, -1], "further_charges_may_be_stable": true, "transition_levels": [{"charges": "+2/+1", "above_valence_band_eV": 1.79, "below_conduction_band_eV": 2.48}, {"charges": "+1/0", "above_valence_band_eV": 2.08, "below_conduction_band_eV": 2.19}, {"charges": "0/-1", "above_valence_band_eV": 2.27, "below_conduction_band_eV": 2.0}]}}}, "formation_energy_from_the_elements_in_mid_gap": {"about": "The guest comes from its element at 0 K, and any atom that it replaces returns to its own, so no compound limits their chemical potentials. The Fermi level is in the middle of HSE06's gap, and each method has its own lowest charge there. The elements have r²SCAN's structures and magnetic orders in each method, but for weak moments and moves worth under 0.05 eV, and any change that r²SCAN found in a larger supercell is added in each. Unless it's noted otherwise, the r²SCAN and rev-vdW-DF2 values are VASP's, shifted by our DFT code's difference from it on single points in r²SCAN. The HSE06 value comes from the same code and supercells as its levels, with no dispersion forces. The rev-vdW-DF2 value comes from single points in VASP on r²SCAN's structures and spins, at each charge within 0.5 eV of the lowest in r²SCAN. HSE06's and rev-vdW-DF2's formation energies haven't been checked against measurements. HSE06's value rests on elemental Ir and Ti, and a hybrid is poorly suited to a metal with partly filled d bands. The shift of VASP's values is 0.22 eV downwards.", "r²SCAN": {"program": "VASP, shifted towards our DFT code", "charge": 1, "energy_eV": 7.86}, "HSE06": {"program": "our DFT code", "charge": 1, "energy_eV": 7.93, "by_charge_with_fermi_level_at_valence_band_top_eV": {"+3": 4.5, "+2": 4.84, "+1": 6.27, "0": 7.96, "−1": 9.8}}, "rev-vdW-DF2": {"program": "VASP, shifted towards our DFT code", "charge": 1, "energy_eV": 7.71}, "agreement": {"on_the_sign": "they agree", "spread_eV": 0.22, "spread_as_percent_of_the_mean_size": 3}}, "explaining_quantities": {"about": "These are for the first supercell, and the charges that came out stable, except those whose energy is only an estimate. Each functional relaxes from the last one's structure, and stops once it's predicted to gain under 8 meV more (16 in r²SCAN, after its first step), so distances may be a few hundredths of an Å off its own minimum, or still the last one's. One k-point can split bonds that should be equal, by as much as 6% for a soft centre in a narrow gap, and so a splitting of that size doesn't show a real distortion. A guest's move off its site may be false too. Orbitals are Kohn–Sham ones at the supercell's one k-point, which misses the band edges, and count from that functional's own valence-band top with no correction for the cell's charge, so they aren't transition levels. The nearest atoms needn't all be bonded.", "host_band_edges_on_r²SCAN's_structure_with_the_mean_potentials_aligned": {"r²SCAN": {"valence_band_top_eV": 0.0, "conduction_band_bottom_eV": 2.24}, "HSE06": {"valence_band_top_eV": -0.7, "conduction_band_bottom_eV": 2.63}}, "r²SCAN": {"moments_and_shares": "within VASP's atomic spheres", "nearest_atoms_of_the_replaced_atom_Å": {"O": [1.95, 1.95, 1.95, 1.95, 1.95, 1.95]}, "by_charge": {"+3": {"nearest_atoms_Å": {"O": [1.89, 1.89, 1.89, 1.89, 1.91, 1.92]}, "guest_off_its_site_Å": 0.0, "largest_move_of_a_host_atom_Å": 0.09, "the_cell's_moment_μB": 2, "moment_on_the_guest_μB": 0.99, "highest_filled_orbital": {"eV": -0.15, "percent_on_the_guest": 0}, "lowest_empty_orbital": {"eV": 0.0, "percent_on_the_guest": 40}}, "+2": {"nearest_atoms_Å": {"O": [1.92, 1.92, 1.92, 1.92, 1.92, 1.92]}, "guest_off_its_site_Å": 0.0, "largest_move_of_a_host_atom_Å": 0.07, "the_cell's_moment_μB": 3, "moment_on_the_guest_μB": 1.5, "highest_filled_orbital": {"eV": -0.06, "percent_on_the_guest": 37}, "lowest_empty_orbital": {"eV": 1.07, "percent_on_the_guest": 53}}, "+1": {"nearest_atoms_Å": {"O": [1.91, 1.91, 1.97, 1.97, 1.98, 1.98]}, "guest_off_its_site_Å": 0.0, "largest_move_of_a_host_atom_Å": 0.07, "the_cell's_moment_μB": 2, "moment_on_the_guest_μB": 1.1, "highest_filled_orbital": {"eV": 0.73, "percent_on_the_guest": 53}, "lowest_empty_orbital": {"eV": 1.21, "percent_on_the_guest": 57}}, "0": {"nearest_atoms_Å": {"O": [1.97, 1.97, 1.98, 1.98, 2.01, 2.02]}, "guest_off_its_site_Å": 0.01, "largest_move_of_a_host_atom_Å": 0.07, "the_cell's_moment_μB": 1, "moment_on_the_guest_μB": 0.61, "highest_filled_orbital": {"eV": 0.84, "percent_on_the_guest": 58}, "lowest_empty_orbital": {"eV": 1.33, "percent_on_the_guest": 59}}, "-1": {"nearest_atoms_Å": {"O": [2.02, 2.02, 2.02, 2.02, 2.02, 2.02]}, "guest_off_its_site_Å": 0.0, "largest_move_of_a_host_atom_Å": 0.07, "the_cell's_moment_μB": 0, "highest_filled_orbital": {"eV": 1.01, "percent_on_the_guest": 61}, "lowest_empty_orbital": {"eV": 2.79, "percent_on_the_guest": 2}}}}, "HSE06": {"moments_and_shares": "Hirshfeld's and Voronoi's, in our DFT code", "nearest_atoms_of_the_replaced_atom_Å": {"O": [1.95, 1.95, 1.95, 1.95, 1.95, 1.95]}, "by_charge": {"+3": {"nearest_atoms_Å": {"O": [1.86, 1.86, 1.86, 1.86, 1.91, 1.91]}, "guest_off_its_site_Å": 0.0, "largest_move_of_a_host_atom_Å": 0.12, "the_cell's_moment_μB": 2, "moment_on_the_guest_μB": 1.0, "highest_filled_orbital": {"eV": -0.11, "percent_on_the_guest": 0}, "lowest_empty_orbital": {"eV": 0.91, "percent_on_the_guest": 37}}, "+2": {"nearest_atoms_Å": {"O": [1.9, 1.91, 1.91, 1.9, 1.91, 1.91]}, "guest_off_its_site_Å": 0.0, "largest_move_of_a_host_atom_Å": 0.09, "the_cell's_moment_μB": 3, "moment_on_the_guest_μB": 1.57, "highest_filled_orbital": {"eV": -0.12, "percent_on_the_guest": 0}, "lowest_empty_orbital": {"eV": 2.1, "percent_on_the_guest": 45}}, "+1": {"nearest_atoms_Å": {"O": [1.89, 1.89, 1.97, 1.97, 1.97, 1.97]}, "guest_off_its_site_Å": 0.0, "largest_move_of_a_host_atom_Å": 0.08, "the_cell's_moment_μB": 2, "moment_on_the_guest_μB": 1.14, "highest_filled_orbital": {"eV": 0.67, "percent_on_the_guest": 42}, "lowest_empty_orbital": {"eV": 2.45, "percent_on_the_guest": 48}}, "0": {"nearest_atoms_Å": {"O": [1.96, 1.96, 1.96, 1.96, 2.0, 2.01]}, "guest_off_its_site_Å": 0.0, "largest_move_of_a_host_atom_Å": 0.06, "the_cell's_moment_μB": 1, "moment_on_the_guest_μB": 0.63, "highest_filled_orbital": {"eV": 0.91, "percent_on_the_guest": 47}, "lowest_empty_orbital": {"eV": 2.66, "percent_on_the_guest": 50}}, "-1": {"nearest_atoms_Å": {"O": [2.01, 2.01, 2.01, 2.01, 2.01, 2.01]}, "guest_off_its_site_Å": 0.0, "largest_move_of_a_host_atom_Å": 0.06, "the_cell's_moment_μB": 0, "highest_filled_orbital": {"eV": 1.08, "percent_on_the_guest": 52}, "lowest_empty_orbital": {"eV": 3.9, "percent_on_the_guest": 1}}}}, "DD-RSH-CAM": {"moments_and_shares": "Hirshfeld's and Voronoi's, in our DFT code", "nearest_atoms_of_the_replaced_atom_Å": {"O": [1.95, 1.95, 1.95, 1.95, 1.95, 1.95]}, "by_charge": {"+3": {"is_settled": false, "nearest_atoms_Å": {"O": [1.89, 1.9, 1.9, 1.9, 1.9, 1.91]}, "guest_off_its_site_Å": 0.0, "largest_move_of_a_host_atom_Å": 0.17, "the_cell's_moment_μB": 2, "moment_on_the_guest_μB": 1.66, "highest_filled_orbital": {"eV": -0.2, "percent_on_the_guest": 0}, "lowest_empty_orbital": {"eV": 2.53, "percent_on_the_guest": 0}}, "+2": {"nearest_atoms_Å": {"O": [1.9, 1.9, 1.9, 1.9, 1.9, 1.9]}, "guest_off_its_site_Å": 0.0, "largest_move_of_a_host_atom_Å": 0.09, "the_cell's_moment_μB": 3, "moment_on_the_guest_μB": 1.65, "highest_filled_orbital": {"eV": -0.1, "percent_on_the_guest": 0}, "lowest_empty_orbital": {"eV": 2.89, "percent_on_the_guest": 46}}, "+1": {"nearest_atoms_Å": {"O": [1.88, 1.88, 1.97, 1.97, 1.98, 1.98]}, "guest_off_its_site_Å": 0.0, "largest_move_of_a_host_atom_Å": 0.09, "the_cell's_moment_μB": 2, "moment_on_the_guest_μB": 1.2, "highest_filled_orbital": {"eV": 0.52, "percent_on_the_guest": 40}, "lowest_empty_orbital": {"eV": 3.23, "percent_on_the_guest": 49}}, "0": {"nearest_atoms_Å": {"O": [1.96, 1.96, 1.96, 1.96, 2.01, 2.02]}, "guest_off_its_site_Å": 0.0, "largest_move_of_a_host_atom_Å": 0.06, "the_cell's_moment_μB": 1, "moment_on_the_guest_μB": 0.67, "highest_filled_orbital": {"eV": 0.84, "percent_on_the_guest": 47}, "lowest_empty_orbital": {"eV": 3.51, "percent_on_the_guest": 52}}, "-1": {"nearest_atoms_Å": {"O": [2.02, 2.02, 2.03, 2.02, 2.02, 2.03]}, "guest_off_its_site_Å": 0.0, "largest_move_of_a_host_atom_Å": 0.07, "the_cell's_moment_μB": 0, "highest_filled_orbital": {"eV": 1.07, "percent_on_the_guest": 52}, "lowest_empty_orbital": {"eV": 4.87, "percent_on_the_guest": 1}}}}}, "structure": {"host": {"relaxed_in": "r²SCAN", "relaxed_by": "our DFT code", "cell": {"a": 3.907}, "sites": [["Sr", "1a", 0, 0, 0], ["Ti", "1b", 0.5, 0.5, 0.5], ["O", "3c", 0, 0.5, 0.5]], "starting_structure": "a measured one from the Crystallography Open Database"}, "defect_in_r²SCAN": {"supercell_vectors_Å": [[3.907, 7.813, 3.907], [3.907, 3.907, -7.813], [-3.907, 7.813, -3.907]], "the_16_nearest_atoms_from_the_guest_by_charge_Å": {"+3": [["O", -1.89, 0.01, -0.01], ["O", 0.0, 0.01, -1.89], ["O", 0.01, -0.01, 1.89], ["O", 1.89, -0.01, 0.01], ["O", -0.01, 1.91, 0.0], ["O", 0.01, -1.92, 0.01], ["Sr", -1.97, 1.99, -1.97], ["Sr", -1.98, -1.98, -1.98], ["Sr", 1.98, 1.98, 1.98], ["Sr", -1.99, 1.98, 1.98], ["Sr", 1.99, -1.99, -1.98], ["Sr", 1.98, 1.99, -1.98], ["Sr", 1.98, -2.0, 1.98], ["Sr", -1.98, -1.99, 1.99], ["Ti", -0.01, 3.97, -0.01], ["Ti", 0.02, -3.97, 0.02]], "+2": [["O", 1.92, 0.01, 0.0], ["O", -1.92, 0.0, 0.0], ["O", 0.0, -1.92, 0.0], ["O", 0.0, 0.0, -1.92], ["O", -0.01, 0.0, 1.92], ["O", -0.01, 1.92, 0.0], ["Sr", 1.97, -1.97, 1.97], ["Sr", 1.98, 1.96, 1.98], ["Sr", 1.98, -1.97, -1.97], ["Sr", -1.98, -1.96, -1.98], ["Sr", -1.98, 1.97, -1.97], ["Sr", 1.97, 1.97, -1.98], ["Sr", -1.98, 1.97, 1.98], ["Sr", -1.98, -1.97, 1.98], ["Ti", -0.02, 3.96, -0.01], ["Ti", 0.01, -3.96, 0.01]], "+1": [["O", -1.91, -0.01, 0.01], ["O", 1.91, 0.01, -0.01], ["O", 0.02, -0.01, -1.97], ["O", -0.02, 0.01, 1.97], ["O", 0.01, -1.98, 0.0], ["O", -0.01, 1.98, 0.0], ["Sr", 1.95, 1.96, 1.97], ["Sr", -1.95, -1.96, -1.97], ["Sr", -1.95, 1.96, -1.97], ["Sr", 1.95, -1.96, 1.97], ["Sr", 1.96, -1.96, -1.97], ["Sr", -1.96, 1.96, 1.97], ["Sr", -1.96, -1.96, 1.97], ["Sr", 1.96, 1.96, -1.97], ["Ti", -0.01, 3.93, -0.01], ["Ti", 0.01, -3.93, 0.01]], "0": [["O", -1.97, -0.02, -0.01], ["O", 0.02, 0.0, -1.97], ["O", 0.0, 0.01, 1.98], ["O", 1.98, 0.03, 0.01], ["O", 0.02, -2.01, 0.0], ["O", -0.01, 2.02, 0.01], ["Sr", -1.96, -1.95, -1.96], ["Sr", -1.96, -1.95, 1.96], ["Sr", 1.96, -1.95, -1.96], ["Sr", -1.96, 1.96, -1.96], ["Sr", 1.97, -1.95, 1.96], ["Sr", -1.96, 1.96, 1.97], ["Sr", 1.97, 1.96, -1.96], ["Sr", 1.97, 1.96, 1.97], ["Ti", 0.0, -3.89, 0.0], ["Ti", 0.0, 3.9, 0.0]], "-1": [["O", 0.0, 2.02, 0.01], ["O", 0.0, -2.02, -0.01], ["O", -2.02, -0.01, 0.01], ["O", 2.02, 0.01, -0.01], ["O", 0.02, 0.0, -2.02], ["O", -0.02, 0.0, 2.02], ["Sr", -1.96, 1.95, -1.96], ["Sr", 1.96, 1.95, 1.96], ["Sr", 1.96, 1.96, -1.95], ["Sr", -1.95, 1.96, 1.96], ["Sr", 1.96, -1.95, 1.96], ["Sr", -1.96, -1.96, 1.95], ["Sr", -1.96, -1.95, -1.96], ["Sr", 1.95, -1.96, -1.96], ["Ti", 0.0, 3.89, 0.0], ["Ti", 3.89, 0.0, -0.01]]}}}, "notes": {"on all the methods": ["The perfect crystal gains by a distortion that a defect or a carrier set off in another calculation, so it is probably unstable at 0 K. These numbers count from the undistorted form, and a state whose cell has taken up that distortion comes out too low.", "Charges from +3 to −3 were calculated, in a supercell of 60 atoms whose images lie 9.6 Å apart. There, at one mean-value k-point, away from Γ, VASP relaxed 58 defect structures with PBEsol, and then, with r²SCAN, the best at each charge that the defect held. A relaxation stops, often at its first step in the second functional, once it is predicted to gain under 4 meV more in the first or 8 meV in the second (16 after its first step), and that gain is counted. One that runs out of steps may have up to 50 meV left. The size correction (after Kumagai and Oba) uses a static permittivity taken as over 200. In our DFT code's perturbation theory with r²SCAN a polar vibration is imaginary, at 91i cm⁻¹, so the crystal has no static permittivity of its own, and that vibration is taken as real and very soft. Of the structures in PBEsol, 36 began from random distortions, at charges of +3, +2, +1, 0 and −1. Where PBEsol left other forms near the best there, the lowest few were relaxed in r²SCAN too. That stage found no clearly lower state that is counted.", "With r²SCAN, VASP also ran the states that are stable or nearly so in a larger supercell, of 130 atoms whose images lie 12.4 Å apart, but at a charge of +3, a carrier that was held in the first cell didn't stay localised there by our test, which can be too strict. So they all keep the first cell's energies, of which that state's is less sure than usual.", "Only the nearest neighbours are listed, so longer bonds may be left out.", "Every value leaves out spin–orbit coupling, which in r²SCAN narrows the host's gap by 0.02 eV (1%). It is strong in the 5d shell of Ir, so any level or spin that involves that shell is less sure.", "The host was relaxed with its symmetry kept. On a coarser k-mesh that both codes took, VASP's gap with the supercell's PAW files differs from our DFT code's in HSE06 by −0.077 eV (−2.3%), and in DD-RSH-CAM by −0.089 eV (−2.1%). The conduction-band bottom is set by our DFT code's gap, so depths below it from VASP's cells would change by as much against VASP's own.", "DD-RSH-CAM's share of exact exchange comes from the electronic permittivity in r²SCAN, and wasn't made self-consistent. Fitted to the screening in the random-phase approximation on r²SCAN's bands, its inverse range is 1.43 Å⁻¹.", "The search can still miss a lower structure. In 91 settled defects of a random sample, twelve further random starting structures at each charge that they held lowered the least energy at some Fermi level by over 0.1 eV in 11, in r²SCAN's first supercell. The median of those falls was 0.4 eV (17% of the gap), and the largest 1.9 eV. Counting unstable charges too, 27 of 424 states fell by over 0.1 eV. This record's values include no such further random structures.", "To scale any error here, 0.1 eV is 3% of this crystal's gap in HSE06. The tests and other runs of ours that the methods' notes cite mostly used earlier builds of the programs."], "on r²SCAN": ["Aligned by the mean electrostatic potential, HSE06's valence-band top lies 0.70 eV below r²SCAN's, and its conduction-band bottom 0.39 eV above r²SCAN's, whose gap is 2.24 eV with the supercell's settings. Unless it is said below, a deep level stays put while those edges move, so its depth changes by that edge's shift.", "At a charge of −1, it has 6 O at 2.02 Å, where Ti had 6 O at 1.95 Å. At a charge of 0, with one unpaired electron and 61% of the atoms' spin on one Ir, it has 6 O at 1.97 to 2.02 Å, where Ti had 6 O at 1.95 Å. At a charge of +1, with two unpaired electrons and 58% of the atoms' spin on one Ir, it has 6 O at 1.91 to 1.98 Å, where Ti had 6 O at 1.95 Å. At a charge of +2, with three unpaired electrons and 53% of the atoms' spin on one Ir, it has 6 O at 1.92 Å, where Ti had 6 O at 1.95 Å. At a charge of +3, with two unpaired electrons and 50% of the atoms' spin on one Ir, it has 6 O at 1.89 to 1.92 Å, where Ti had 6 O at 1.95 Å.", "At a charge of +2 the defect can capture an electron from the conduction-band bottom, which frees 1.70 eV. Of that relaxation, 0.29 eV is the correction for the cell's size, mostly for the ions' polarisation beyond it. The motion and its forces are only those within the cell. By the forces that set off that motion, the phonons' mean energy is 78 meV, and so the Huang–Rhys factor is 8.5. That makes the band 0.54 eV wide at half its height in the cold, and 0.56 eV at 300 K. The two states' parabolas cross 0.41 eV up, which is the classical barrier to capture without light. Any error in HSE06's gap passes into these energies. Stiff modes rule the phonons' mean energy, so the Huang–Rhys factor is a lower bound. This isn't the light of a transition within Ir's own d or f shells, which wasn't calculated. In our tests of an earlier version of this method in GaN, emission peaks were 0.15 to 0.9 eV too low, or 4 to 26% of its gap.", "Where Ir has a partly filled d or f shell, its levels are less sure, since r²SCAN misplaces such a shell.", "O₂ is taken as no richer than at 1000 K and 1 bar, and all else is at 0 K. With the Fermi level less than 1.78 eV above the valence-band top, or less than 1.43 eV below the conduction-band bottom, its energy is below zero, so it would form until it had pushed the Fermi level back.", "The level (+3/+2) lies inside r²SCAN's own valence band, and would leave the gap if it moved with that edge to HSE06's. The charges +1 and 0 are stable by 0.08 eV at most, which is within this method's error, so they may not all be stable. In such a compound of Ti, HSE06's gap may be too wide as well as too narrow, and the levels' depths err with it. The edges' error also passes into the formation energies of charged states, and of those with a shallow or localised carrier.", "The chemical potentials rest on energies at 0 K in r²SCAN, by our DFT code, of the elements, the host and any competing phases, each relaxed within its symmetry and searched for lower magnetic states in small cells. Those phases were picked from lists of known and predicted crystals by earlier calculations and learned potentials' estimates, so one may have been missed. Unmeasured cells that seem to be only the host with a little of the guest weren't counted.", "The formation energy depends only on the difference between the two chemical potentials, and other pairs may give the same.", "The potentials depend on a compound of which our lists have no measured structure. If it isn't really so stable, the defect would usually cost less.", "No charge more positive than +3 was calculated, though it may reach one, so a level may be missing, and the formation energy too high."], "on HSE06": ["Our DFT code then relaxed the perfect cell and five of the defect's structures in HSE06, on the same lattice. The perfect cell's atoms hardly moved. The valence-band top is the perfect cell's highest level, moved by HSE06's step from its k-point to the true top, and the gap of 3.3 eV is HSE06's by our DFT code.", "At each structure's end our DFT code searched for a lower electronic state, with the net spin free. The atoms were held in that search, so it can miss a state that is lower only once they have moved. For the states that count it found none more than 0.03 eV lower.", "As the Fermi level rises through the gap, the defect's charge goes from +3 to +2, then +1, then 0, then −1. (+3/+2) lies 0.34 eV above the valence-band top and 2.99 eV below the conduction-band bottom. (+2/+1) lies 1.43 eV above the valence-band top and 1.90 eV below the conduction-band bottom. (+1/0) lies 1.69 eV above the valence-band top and 1.64 eV below the conduction-band bottom. (0/−1) lies 1.84 eV above the valence-band top and 1.49 eV below the conduction-band bottom.", "Counting from the valence-band top, the study from r²SCAN's energies, in the same gap, has (+3/+2) at 0.59 eV; (+2/+1) at 1.63 eV; (+1/0) at 1.78 eV; (0/−1) at 1.89 eV.", "At a charge of −1, it has 6 O at 2.01 Å, where Ti had 6 O at 1.95 Å. At a charge of 0, with one unpaired electron and 61% of the atoms' spin on one Ir, it has 6 O at 1.96 to 2.01 Å, where Ti had 6 O at 1.95 Å. At a charge of +1, with two unpaired electrons and 57% of the atoms' spin on one Ir, it has 6 O at 1.89 to 1.97 Å, where Ti had 6 O at 1.95 Å. At a charge of +2, with three unpaired electrons and 52% of the atoms' spin on one Ir, it has 6 O at 1.91 Å, where Ti had 6 O at 1.95 Å. At a charge of +3, with two unpaired electrons and 49% of the atoms' spin on one Ir, it has 6 O at 1.86 to 1.91 Å, where Ti had 6 O at 1.95 Å.", "The defect's own relaxation in HSE06 gained 0.13 eV at +3, 0.07 eV at +2, 0.04 eV at +1, 0.02 eV at 0 and 0.01 eV at −1.", "At a charge of 0 the defect can capture a hole from the valence-band top, which frees 1.69 eV. The atoms then move, by 1.1 amu^½ Å in mass-weighted distance, and give 0.85 eV to phonons, so the emission peaks at 0.84 eV. Of that relaxation, 0.41 eV is the correction for the cell's size, mostly for the ions' polarisation beyond it. The motion and its forces are only those within the cell. By the forces that set off that motion, the phonons' mean energy is 79 meV, and so the Huang–Rhys factor is 11. That makes the band 0.61 eV wide at half its height in the cold, and 0.64 eV at 300 K. The two states' parabolas cross 0.21 eV up, which is the classical barrier to capture without light. Any error in HSE06's gap passes into these energies. Stiff modes rule the phonons' mean energy, so the Huang–Rhys factor is a lower bound. This isn't the light of a transition within Ir's own d or f shells, which wasn't calculated. This hybrid's light, as it's calculated here, wasn't checked against measurement.", "Where Ir has a partly filled d or f shell, its levels are less sure, since its starting structures and spins come from semilocal functionals, and a hybrid too can misplace such a shell.", "The charge 0 is stable by only 0.08 eV, which is within this method's error, so it may not be stable at all. In such a compound of Ti, HSE06's gap may be too wide as well as too narrow, and the levels' depths err with it."], "on DD-RSH-CAM": ["Our DFT code then relaxed the perfect cell and five of the defect's structures in DD-RSH-CAM, on the same lattice. The perfect cell's atoms hardly moved. The valence-band top is the perfect cell's highest level, moved by DD-RSH-CAM's step from its k-point to the true top, and the gap of 4.3 eV is DD-RSH-CAM's by our DFT code. DD-RSH-CAM's share of exact exchange falls from 100% at short range to 18% at long range, which is the inverse of the crystal's electronic permittivity, and is half way between at 0.3 Å. Where a band edge is made of d levels whose shell isn't full, DD-RSH-CAM's gap can be far too wide: by 1 to 3 eV in the monoxides from MnO to NiO (Liu et al., 2020, J. Phys.: Condens. Matter 32, 015502). In our tests it is 0.7 eV too wide in TiO₂, whose shell is empty, and in LiCoO₂, whose cobalt has no moment, it is 6.5 eV where HSE06 gives 4.2.", "At a charge of +3 the last holes include some on the host's atoms, up to 4.3 Å from the guest. Their level of 0.79 eV is hardly deeper, if at all, than that of a hole in the perfect crystal, which we estimate at 0.87 eV. So that charge isn't counted. Whether a charge more positive than +2 is stable isn't known.", "At each structure's end our DFT code searched for a lower electronic state, with the net spin free. The atoms were held in that search, so it can miss a state that is lower only once they have moved. For the states that count it found none more than 0.03 eV lower.", "Counting from the valence-band top, the study from r²SCAN's energies, in HSE06's gap of 3.3 eV, has (+3/+2) at 0.59 eV; (+2/+1) at 1.63 eV; (+1/0) at 1.78 eV; (0/−1) at 1.89 eV. That puts (+3/+2) 2.74 eV, (+2/+1) 1.70 eV, (+1/0) 1.55 eV and (0/−1) 1.44 eV below HSE06's conduction-band bottom.", "At a charge of −1, it has 6 O at 2.03 Å, where Ti had 6 O at 1.95 Å. At a charge of 0, with one unpaired electron and 64% of the atoms' spin on one Ir, it has 6 O at 1.96 to 2.02 Å, where Ti had 6 O at 1.95 Å. At a charge of +1, with two unpaired electrons and 59% of the atoms' spin on one Ir, it has 6 O at 1.88 to 1.98 Å, where Ti had 6 O at 1.95 Å. At a charge of +2, with three unpaired electrons and 54% of the atoms' spin on one Ir, it has 6 O at 1.90 Å, where Ti had 6 O at 1.95 Å. At a charge of +3, with two unpaired electrons and 60% of the atoms' spin on one Ir and one O, it has 6 O at 1.89 to 1.91 Å, where Ti had 6 O at 1.95 Å.", "The defect's own relaxation in DD-RSH-CAM gained 0.76 eV at +3, 0.10 eV at +2, 0.06 eV at +1, 0.01 eV at 0 and 0.01 eV at −1.", "Of that relaxation, 0.37 eV is the correction for the cell's size, mostly for the ions' polarisation beyond it. The motion and its forces are only those within the cell. By the forces that set off that motion, the phonons' mean energy is 86 meV, and so the Huang–Rhys factor is 10. That makes the band 0.65 eV wide at half its height in the cold, and 0.67 eV at 300 K. The two states' parabolas cross 0.50 eV up, which is the classical barrier to capture without light. Any error in DD-RSH-CAM's gap passes into these energies. Stiff modes rule the phonons' mean energy, so the Huang–Rhys factor is a lower bound. This isn't the light of a transition within Ir's own d or f shells, which wasn't calculated. This hybrid's light, as it's calculated here, wasn't checked against measurement.", "Where Ir has a partly filled d or f shell, its levels are less sure, since its starting structures and spins come from semilocal functionals, and a hybrid too can misplace such a shell.", "The charge 0 is stable by only 0.09 eV, which is within this method's error, so it may not be stable at all.", "The search can miss holes that are trapped on separate anions, and the hybrid was given a further start for them only where its notes say so, on one choice of atoms. So a state with several holes may lie lower than any here, by some tenths of an eV or more, which would move or add levels on the valence band's side.", "No charge more positive than +3 was calculated, though it may reach one, so a level may be missing, and the formation energy too high."]}, "run_times": ["HSE06 single point, with a search for lower states, in our DFT code, 2 runs (60 atoms): 207 to 1,136 s each on 8 vCPUs (AMD EPYC).", "HSE06 relaxation, with a search for lower states, in our DFT code, 6 runs (60 atoms): 83 to 3,120 s each on 8 vCPUs (AMD EPYC, Intel Xeon).", "HSE06 band edges of the host in our DFT code (5 atoms): 6 s on 16 vCPUs (AMD EPYC).", "DD-RSH-CAM single point, with a search for lower states, in our DFT code, 2 runs (60 atoms): 386 to 1,431 s each on 8 vCPUs (AMD EPYC).", "DD-RSH-CAM relaxation, with a search for lower states, in our DFT code, 6 runs (60 atoms): 120 to 7,916 s each on 8 vCPUs (AMD EPYC, Intel Xeon).", "DD-RSH-CAM band edges of the host in our DFT code (5 atoms): 7 s on 16 vCPUs (AMD EPYC).", "HSE06 single point of a reference in our DFT code, 2 runs (1 to 2 atoms): 20 to 37 s each on 8 vCPUs (AMD EPYC).", "r²SCAN single point, with a search for lower states, in our DFT code, 6 runs (60 atoms): 46 to 262 s each on 8 vCPUs (AMD EPYC, Intel Xeon).", "r²SCAN single point of a reference in our DFT code, 2 runs (1 to 2 atoms): 5 to 24 s each on 8 vCPUs (AMD EPYC, Intel Xeon).", "G₀W₀ of the host in our DFT code (5 atoms): 18 s on 16 vCPUs (Intel Xeon).", "G₀W₀ of a doped supercell in our DFT code (60 atoms): 66 s on 16 vCPUs (Intel Xeon)."]}